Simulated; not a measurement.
{"formula": "Ti7TaC8", "space_group": "Fm-3m", "property": "phonon spectrum", "method": {"name": "harmonic phonons by finite displacements in r²SCAN", "program": "The DFT code for the forces and phonopy 4.13 for the interpolation, with our own scripts for the force constants and sums", "known_error": "In our tests on crystals that r²SCAN makes metals without moments, the entropy at 298 K was typically 2% from the measured one and at worst 13% too low (13 crystals), the highest optical frequency at Γ, without any longitudinal shift, typically 4% and at worst 14% (14), and the zone's boundary wasn't tested."}, "notes": ["The force constants are from frozen waves at 3 distinct wavevectors, on a superlattice that is at least 12 Å across.", "The electrons are smeared by 0.15 eV, which weakens any anomaly that comes from the Fermi surface.", "The sums over the modes are given whether or not the crystal survives to each temperature, and leave out anharmonicity, thermal expansion and the electrons' part.", "The k-points can move a metal's low modes far: in our tests a denser mesh raised one by half in one metal, and made a large imaginary one real in another.", "An instability that the Fermi surface causes between the calculated wavevectors could be missed, as could a weak one to a uniform strain.", "The Debye temperature is that of a Debye spectrum with the same mean frequency, and can lie far from the usual one, which rests on the sound waves.", "The dispersion's lines are in the reciprocal axes of the conventional cell, and run from Γ up to the wave that doubles the primitive cell. A point with * is interpolated, which is least sure for the lowest branches, and can make a real mode imaginary.", "The values leave out spin–orbit coupling."], "structure": {"cell": {"a": 8.693}, "sites": [["Ti", "4a", 0, 0, 0], ["Ti", "24d", 0, 0.25, 0.25], ["Ta", "4b", 0.5, 0.5, 0.5], ["C", "8c", 0.25, 0.25, 0.25], ["C", "24e", 0.2489, 0, 0]], "relaxed_in": "r²SCAN", "starting_structure": "an ordered model of a disordered alloy, made by putting other elements into a structure from the Materials Project or the Crystallography Open Database and relaxing it with the learned potential PET-OMat"}, "values": {"has_imaginary_modes": false, "highest_frequency_cm-1": 792, "optical_frequencies_at_gamma_cm-1": [178, 178, 178, 238, 238, 253, 253, 253, 276, 276, 276, 299, 299, 299, 341, 341, 341, 439, 439, 439, 450, 516, 516, 516, 525, 525, 525, 552, 552, 552, 573, 573, 573, 573, 573, 573, 622, 622, 622, 636, 636, 731, 731, 731, 792], "frequencies_at_zone_boundary_cm-1": {"L": [128, 128, 169, 180, 180, 225, 225, 268, 269, 269, 285, 285, 287, 293, 295, 299, 299, 308, 359, 359, 376, 381, 382, 382, 531, 531, 534, 534, 545, 547, 556, 556, 566, 566, 593, 594, 622, 622, 630, 630, 636, 637, 657, 657, 658, 658, 691, 711], "X": [144, 144, 168, 212, 212, 224, 224, 224, 242, 269, 284, 284, 287, 294, 309, 309, 324, 324, 328, 347, 375, 375, 387, 395, 502, 502, 530, 530, 546, 559, 559, 579, 579, 591, 593, 593, 596, 611, 611, 645, 654, 655, 657, 690, 690, 690, 713, 751]}, "dispersion_cm-1": {"(ζ, 0, 0)": {"ζ = 0": [0, 0, 0, 178, 178, 178, 238, 238, 253, 253, 253, 276, 276, 276, 299, 299, 299, 341, 341, 341, 439, 439, 439, 450, 516, 516, 516, 525, 525, 525, 552, 552, 552, 573, 573, 573, 573, 573, 573, 622, 622, 622, 636, 636, 731, 731, 731, 792], "ζ = 1/2*": [100, 100, 143, 183, 183, 208, 231, 247, 253, 256, 256, 275, 275, 298, 298, 301, 322, 334, 334, 335, 407, 407, 416, 419, 507, 507, 530, 530, 555, 555, 560, 565, 565, 580, 581, 582, 582, 587, 606, 617, 617, 619, 643, 668, 710, 710, 710, 767], "ζ = 1": [144, 144, 168, 212, 212, 224, 224, 224, 242, 269, 284, 284, 287, 294, 309, 309, 324, 324, 328, 347, 375, 375, 387, 395, 502, 502, 530, 530, 546, 559, 559, 579, 579, 591, 593, 593, 596, 611, 611, 645, 654, 655, 657, 690, 690, 690, 713, 751]}, "(ζ, ζ, 0)": {"ζ = 0": [0, 0, 0, 178, 178, 178, 238, 238, 253, 253, 253, 276, 276, 276, 299, 299, 299, 341, 341, 341, 439, 439, 439, 450, 516, 516, 516, 525, 525, 525, 552, 552, 552, 573, 573, 573, 573, 573, 573, 622, 622, 622, 636, 636, 731, 731, 731, 792], "ζ = 1/2*": [122, 128, 158, 190, 194, 230, 238, 239, 257, 259, 272, 275, 282, 290, 297, 297, 327, 341, 348, 355, 363, 368, 401, 402, 509, 530, 540, 540, 550, 552, 561, 572, 572, 573, 575, 584, 603, 607, 611, 624, 628, 637, 651, 678, 680, 687, 690, 740], "ζ = 1": [144, 144, 168, 212, 212, 224, 224, 224, 242, 269, 284, 284, 287, 294, 309, 309, 324, 324, 328, 347, 375, 375, 387, 395, 502, 502, 530, 530, 546, 559, 559, 579, 579, 591, 593, 593, 596, 611, 611, 645, 654, 655, 657, 690, 690, 690, 713, 751]}, "(ζ, ζ, ζ)": {"ζ = 0": [0, 0, 0, 178, 178, 178, 238, 238, 253, 253, 253, 276, 276, 276, 299, 299, 299, 341, 341, 341, 439, 439, 439, 450, 516, 516, 516, 525, 525, 525, 552, 552, 552, 573, 573, 573, 573, 573, 573, 622, 622, 622, 636, 636, 731, 731, 731, 792], "ζ = 1/4*": [87, 87, 133, 180, 180, 201, 235, 235, 259, 259, 259, 276, 276, 290, 294, 307, 307, 338, 338, 345, 399, 419, 419, 427, 519, 519, 530, 544, 544, 552, 560, 560, 565, 571, 571, 574, 576, 576, 585, 625, 625, 635, 635, 639, 707, 712, 712, 766], "ζ = 1/2": [128, 128, 169, 180, 180, 225, 225, 268, 269, 269, 285, 285, 287, 293, 295, 299, 299, 308, 359, 359, 376, 381, 382, 382, 531, 531, 534, 534, 545, 547, 556, 556, 566, 566, 593, 594, 622, 622, 630, 630, 636, 637, 657, 657, 658, 658, 691, 711]}}, "density_of_states": {"bin_width_cm-1": 40, "percent_of_modes": [0, 0, 1, 4, 4, 6, 10, 10, 7, 6, 2, 0, 3, 11, 13, 9, 7, 5, 2, 0]}, "mean_frequency_cm-1": 440, "mean_frequency_by_element_cm-1": {"Ti": 301, "Ta": 167, "C": 596}, "debye_temperature_of_the_mean_frequency_K": 845, "widest_gap_cm-1": 52, "branch_groups": [{"branches": 3, "range_cm-1": [0, 169], "kinetic_energy_percent": {"Ta": 74, "Ti": 22}}, {"branches": 21, "range_cm-1": [178, 450], "kinetic_energy_percent": {"Ti": 94}}, {"branches": 24, "range_cm-1": [502, 792], "kinetic_energy_percent": {"C": 98}}], "zero_point_energy_meV_per_atom": 81.9, "vibrational_free_energy_meV_per_atom": {"50 K": 82, "100 K": 81, "200 K": 77, "298 K": 66, "600 K": 1, "1000 K": -140}, "vibrational_entropy_J_per_K_mol_atoms": {"50 K": 0.3, "100 K": 1.9, "200 K": 7.4, "298 K": 13.3, "600 K": 27.4, "1000 K": 39.4}, "isochoric_heat_capacity_J_per_K_mol_atoms": {"50 K": 0.9, "100 K": 4.5, "200 K": 12.2, "298 K": 17.1, "600 K": 22.5, "1000 K": 24.0}, "isochoric_specific_heat_at_298_K_J_per_g_K": 0.448, "mean_on_site_force_constant_N_per_m": {"Ti": 274, "Ta": 347, "C": 257}, "rms_displacement_along_one_axis_at_298_K_Å": {"Ti": 0.05, "Ta": 0.045, "C": 0.056}, "rms_displacement_along_one_axis_at_0_K_Å": {"Ti": 0.036, "Ta": 0.025, "C": 0.05}}, "ground_state": {"method": "r²SCAN", "program": "dft", "energy_above_hull_meV_per_atom": 0, "magnetic_order": "none"}, "notes_on_the_results": {"notes": ["The zone's boundary is listed only where a wave doubles the cell. The softest mode there has 76% of its kinetic energy on Ta and 21% on Ti, and moves the atoms mostly across the wavevector. Ta moves furthest."]}, "run_times": {"this_property": ["r²SCAN single point (16 atoms, 8×8×8 k-mesh): 17 s on 4 vCPUs (AMD EPYC).", "r²SCAN single point, 17 runs: from 27 s (16 atoms, 8×8×8 k-mesh) to 95 s (32 atoms, 256 k-points) on 16 vCPUs (AMD EPYC), summing to 18 min.", "phonopy, phonon spectrum and thermal properties from given force constants (16 atoms): 3 s on 4 vCPUs (AMD EPYC).", "phonopy, phonon density of states from given force constants (16 atoms): 1 s on 4 vCPUs (AMD EPYC).", "phonopy, phonon dispersion from given force constants (16 atoms): 1 s on 4 vCPUs (AMD EPYC).", "Together these used 4.8 vCPU-hours."]}}